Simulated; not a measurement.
{"formula": "La2Zr2O7", "space_group": "Fd-3m", "property": "the elastic constants, and the bulk, shear and Young's moduli, in a hybrid", "method": {"name": "small strains in a hybrid, starting from the crystal as relaxed in r²SCAN0", "program": "dft", "run_in": "r²SCAN0", "as_run": ["The DFT code strained the relaxed crystal in r²SCAN0. Its stresses are corrected for a coarse k-mesh by runs of r²SCAN."], "in_general": "The crystal is strained slightly along each independent direction, in the hybrid that relaxed it and its own magnetic order. Each cell's atoms are relaxed on a coarse k-mesh, and r²SCAN's change of stress on a fine one corrects for that, except in a magnetic or correlated insulator, or where a strain nearly closes r²SCAN's gap. The moduli are Hill's means at 0 K. The DFT code relaxes the crystal and each strained cell's atoms, and gives the stresses. Our own scripts combine them and fit the constants."}, "notes": ["The DFT code strained the relaxed crystal in r²SCAN0. Its stresses are corrected for a coarse k-mesh by runs of r²SCAN."], "values": {"bulk_modulus_in_GPa": 179, "shear_modulus_in_GPa": 96, "Young's_modulus_in_GPa": 244}, "structure": {"origin_choice": 2, "cell": {"a": 10.77}, "sites": [["La", "16c", 0, 0, 0], ["Zr", "16d", 0.5, 0.5, 0.5], ["O", "8a", 0.125, 0.125, 0.125], ["O", "48f", 0.4187, 0.125, 0.125]], "relaxed_in": "r²SCAN0", "starting_structure": "a measured one from the Crystallography Open Database"}, "notes_on_the_results": {"notes": ["Elastic constants in GPa (atoms relaxed under strains of about 1%): C₁₁ = 298, C₁₂ = 120, C₄₄ = 100.", "A polycrystal, by Hill's mean: bulk modulus 179 GPa, shear modulus 95.7 GPa, Young's modulus 244 GPa, Poisson's ratio 0.27.", "Held at r²SCAN0's lattice and not its own, and with its atoms relaxed, r²SCAN gives a bulk modulus of 179 GPa and a shear modulus of 91.1 GPa."]}, "run_times": {"this_calculation": ["r²SCAN relaxation in a fixed cell for the elastic constants (22 atoms, 4×4×4 k-mesh, 3 steps): 12 s on 4 vCPUs (AMD EPYC).", "r²SCAN relaxation in a fixed cell for the elastic constants, 2 runs (22 atoms, 4×4×4 k-mesh, 3 steps): 10 to 24 s each on 16 vCPUs.", "r²SCAN0 relaxation in a fixed cell for the elastic constants, 2 runs (22 atoms, 2×2×2 k-mesh, 3 steps): 18 to 20 s each on 16 vCPUs.", "r²SCAN single point for the elastic constants, 4 runs (22 atoms): from 4 s (2×2×2 k-mesh) to 8 s (4×4×4 k-mesh) on 4 vCPUs (AMD EPYC), summing to 24 s.", "Together these used 22 vCPU-minutes."]}}